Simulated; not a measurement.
{"formula": "Pd4CuZn3", "space_group": "I4/mmm", "property": "orbital make-up of the electronic states", "method": {"name": "r²SCAN, with Löwdin's projections of the states", "program": "our DFT code", "known_error": "In our tests on 61 crystals, our DFT code and VASP agreed within 0.05 eV on a centre and 1 point on a share nine times in ten, but another choice of orbitals often changes a share by 10 to 60% of itself, and typically moves a centre by 0.1 eV, or by 0.3 for an early metal's d and 0.7 for a metal's p."}, "notes": ["Our DFT code projects the states on free atoms' orbitals, made orthogonal by Löwdin's method, and our own script averages over energy, so counts and shares are approximate.", "A shell's centre is the mean energy of the middle 80% of its filled states, over all its element's atoms, and its marks are the means around their 10% and 90% points. Its count includes its share of the bonds, so a formally empty shell has one too.", "In our tests against measurement (in arXiv:1505.05245 and arXiv:2007.11150), r²SCAN put the d states of Zn and Cd 1.6 to 3.2 eV too high.", "Energies are from the Fermi level, and states are counted down to −12 eV, or −17 for Zn 3d. A shell may have gaps between its marks, so its centre is a mean and needn't be a level. Weight in a distant band can pull a mark far out, and the centre too.", "Densities of states are of both spins, and are converged to about 5%, except beside narrow peaks and in dips. Those at the Fermi level are averaged over about 0.1 eV, so beside a steep edge they take in its tail."], "caution": "Some of these results are doubtful; see the notes after them.", "structure": {"cell": {"a": 4.312, "c": 11.792}, "sites": [["Pd", "8g", 0, 0.5, 0.1249], ["Cu", "2a", 0, 0, 0], ["Zn", "2b", 0, 0, 0.5], ["Zn", "4e", 0, 0, 0.2477]], "relaxed_in": "r²SCAN", "starting_structure": "a calculated one from the Alexandria database"}, "values": {"filled_shells": {"Pd 4d": {"electrons_per_atom": 9.6, "centre_eV": -3.32, "lower_mark_eV": -5.5, "upper_mark_eV": -1.7}, "Cu 3d": {"electrons_per_atom": 9.8, "centre_eV": -2.46, "lower_mark_eV": -4.1, "upper_mark_eV": -1.4}, "Zn 3d": {"electrons_per_atom": 10.0, "centre_eV": -7.49, "lower_mark_eV": -7.8, "upper_mark_eV": -6.6}}, "states_at_the_fermi_level_per_eV_per_atom": 0.31, "mean_states_per_eV_per_atom_in_ranges_from_the_fermi_level": {"−1.5 to 0 eV": 0.43, "−0.3 to 0 eV": 0.27, "0 to 0.3 eV": 0.33, "0 to 1.5 eV": 0.31}, "shares_at_the_fermi_level_percent": {"Pd 4d": 33, "Cu 3d": 4, "Zn 3d": 1, "the rest": 62}, "states_at_the_fermi_level_per_eV_per_atom_of_its_element": {"Pd 4d": 0.2, "Cu 3d": 0.1, "Zn 3d": 0.006}}, "ground_state": {"method": "r²SCAN", "program": "our DFT code", "energy_above_hull_meV_per_atom": 4, "magnetic_order": "none"}, "notes_on_the_results": {"notes": ["Within 1.5 eV of the Fermi level the density of states, per eV and atom and averaged over about 0.1 eV, is highest (1.87) at −1.45 eV. Within 1.5 eV of the Fermi level it is lowest (0.13) at −0.90 eV.", "The rest of the states lies in shells that aren't named, such as most elements' outer s, or in no orbital, as between the atoms. At the Fermi level it is so large that the named shells are a poor description. Most metals' empty p shells aren't projected on, so their neighbours' counts and shares take in part of that weight."]}, "run_times": {"this_property": ["Our DFT code, r²SCAN single point with density of states (8 atoms, 9×9×9 k-mesh, 16×16×16 k-mesh for the density of states): 22 s on 16 vCPUs (AMD EPYC)."]}}